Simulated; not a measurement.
{"title": "A matched pair for the selective deposition of Ru: Ru(EtCp)(NC₄H₄), with Hacac as the inhibitor, on Ru(0001) and on SiOCH", "precursor": "Ru(EtCp)(NC₄H₄) [(ethylcyclopentadienyl)(pyrrolyl)ruthenium]", "inhibitor": "Hacac [acetylacetone (enol)]", "co-reactant": "H₂ [hydrogen]", "series": ["Selective deposition: each precursor, after Hacac [acetylacetone (enol)], on two surfaces. The first is bare Ru(0001), and the second is methylated amorphous SiO₂ (a model of SiOCH), with 2.8 Si–CH₃ and 1.4 OH per nm²", "Selective deposition: Ru(EtCp)(NC₄H₄) [(ethylcyclopentadienyl)(pyrrolyl)ruthenium], after each inhibitor, on two surfaces. The first is bare Ru(0001), and the second is methylated amorphous SiO₂ (a model of SiOCH), with 2.8 Si–CH₃ and 1.4 OH per nm²"], "method": "Plane-wave PAW DFT, on periodic slabs. Learned potentials quenched any glass and proposed the poses and paths, and r²SCAN+rVV10 refined the lowest, so it gives the structures, bond lengths and charges. The other functionals' energies are single points on those structures, with hybrids only where the slab has a gap. A lower pose or path may exist, and only a few sorts of first reaction were searched. On a layer those were up to three sorts at what is left of the surface, and one attack on the inhibitor.", "known_errors": "Such calculations failed our test of whether they predict a measured selectivity. A kinetic rule, which we fixed beforehand, turned their energies into a call of growth on one surface, on the other, or with no selectivity. It was right for 22 of 50 published cases (44%), where always saying “no selectivity” is right for 25. Of the 25 selective cases it got 6 and had 3 backwards, and it called 9 of the other 25 selective. Where all the functionals agreed it was right for 19 of 38. On 24 further cases it got 11, as does that same guess. This tests the slabs, the energies and that rule together, and says nothing of any one energy's accuracy. The simpler comparisons of rates that are given here weren't tested themselves, and neither they nor the methods' agreement should be read as a forecast of whether or where a film grows. Each surface is one small, ideal patch, which is taken to stay as it is. A rate is that of the most reactive site that was found, however scarce, so a face with few such sites can seem as reactive as one with many. Steps, grain boundaries, dirt, later reactions, the precursor's decomposition in the gas and the growth of nuclei are left out, so a ratio of first steps' rates isn't a film's selectivity. This method's transition states missed our check against measurements: r²SCAN+rVV10 put 18 of 19, mostly of small molecules on silicon and metals, lower against the gas than experiments do, and was off by 0.38 eV on average (76% of their mean size, or 3.7 decades in a rate at 250 °C), and rev-vdW-DF2 by 0.30 eV (59%). A second check judged r²SCAN+rVV10's mean errors by pass marks that we fixed beforehand. Its measurements are mostly of small molecules, and its desorptions mostly of weakly bound ones, near 200 K. The 55 free-energy barriers to desorption from metals were 22% off, mostly too high, which passes, but is no better than guessing one value for all (rev-vdW-DF2 was 30% off, mostly too low, and misses). Without Au and Ag r²SCAN+rVV10's error is 32%, which would miss. The 31 on bare oxides and graphite were 18% off, which passes (rev-vdW-DF2 was 29% off, and misses). The 20 prefactors of desorption were 1.5 decades off, mostly too high, which only just passes, but is no better than guessing one value for all. The 16 free-energy barriers to a first reaction on metals were 26% off, mostly too low, which misses (rev-vdW-DF2 was 26% off, mostly too low, and misses). The 14 free-energy barriers to a layer's decomposition on metals were 51% off, mostly too high, which misses, and is no better than guessing one value for all (rev-vdW-DF2 was 50% off, and misses). The worst was four times too high, in a perfect layer that left its fragments no free site, and 3 more layers gave no value. The 10 chances that a precursor reacts at a collision were 4.2 decades off, too high in 8, which misses, and is no better than guessing one value for all (rev-vdW-DF2 was 4.0 decades off, too high in 8, and misses). About half of those references are our estimates from the dose that saturates a face, whereas the calculation is for its best site. The 12 chances that H₂ or CH₄ reacts at a collision with a metal were 1.6 decades off, too high in 12, which passes (rev-vdW-DF2 was 1.0 decades off, too high in 10, and passes). The 43 full layers' densities were 27% off, which misses. On metals the outcome was right for 42 of 43 molecules that react on heating, and 18 of 27 that leave whole, which misses. Another 5 of its slowest cases hadn't ended. No rate was checked for a precursor of Mo, Ru or Hf, on a native oxide, or for any precursor on a layer. The SiOCH slab may not be in its lowest form. ", "definitions": "Energies are electronic ones, in eV, with no zero-point term. A binding energy, a top and a reaction energy count from the surface and the molecule apart, and are negative where they lie lower. A reaction's top is its highest saddle, or what stands in for one, and its products may lie higher still. Its barrier is that top above the whole molecule's bound state, as it's given. No barrier was searched between that state and the gas or a path's start, so the desorption barrier is taken as the binding's size. A reaction's values are those of the site where its path was followed, and its product may lie lower at another. A table of the fastest reaction's rates takes each method's own fastest at each temperature. But on a layer each reaction's way in from the gas was followed too, and gives the top where it's the harder step. A layer's loss counts from the intact layer, with any co-reactant apart. It's that of one of the better-held molecules, so a weaker one may go sooner, and the last ones later. A method that has no value for it is given r²SCAN+rVV10's in the fates. Those and the uptakes are a freshly dosed layer's, before any co-reactant. A star marks what is bound to the surface, and ·H a molecule or ligand that has taken up a hydrogen.", "rates": {"about": "Rates are by transition-state theory, from each named method's energies on r²SCAN+rVV10's structures, with a value for each temperature. The spread is the range of the methods' logarithms. rev-vdW-DF2 and optB88-vdW are close kin, so their agreement shows little. Gases are ideal, with their translation, rigid rotation, symmetry number and spin. Calculated vibrations are r²SCAN+rVV10's harmonic ones, of the whole molecule and of the surface's light atoms that it engages. A small imaginary one counts as real, and any under 50 cm⁻¹ is raised to that. Estimated vibrations come from a rule of ours, which turns a gas's rigid motions into soft vibrations and is fitted to calculated ones, so their prefactors are only typical ones. On 919 calculated states, most of them outside that fit, it misses the free energy's thermal part by 12% on average (about 13-fold in a rate at 280 °C), and by far more with bulky ligands, so it's shifted to match a like calculated state where there is one. For a bulky precursor that is bonded or reacting on an insulator's layer, that shift instead comes from fits of ours to how tightly its structure is held, made on about 4,000 calculated states. With each face left out in turn, they miss those states' thermal part by 5% on average (about threefold in a rate at 250 °C). They're less sure in the most crowded states, and at a top that is no saddle. On a conductor's layer the same fits are used, and are less sure, since they were made on insulators. They're corrected there by half of their mean miss on the clean face, for that precursor or else for others. Every site is taken to cover 0.2 nm², to match the calculated one, to ignore its neighbours and to trap each molecule that strikes it while it's empty. Desorption follows from that by detailed balance. “At once” marks a constant over kT/h, about 10¹³ s⁻¹, where this theory fails and no spread is given. A reaction's rate is how fast an unreacted site is converted for good, if that were its only reaction. A product can fall back until its by-product leaves, or until a further step uses it up, which is assumed to take a second. Only the time that a site spends unreacted is counted, so a rate can exceed that step's. A layer's group that leaves as a molecule counts as lost only once it's in the gas. An H atom that splits off an arriving molecule on a metal is assumed not to return. The rate includes the wait for a molecule, so it can't exceed the collisions, and methods that all reach that limit may still differ on the barrier. Tunnelling, other conformers and a weakly bound molecule's free gliding are left out, so the spread isn't the whole error. These are single steps on an ideal face, and not rates of growth.", "celsius": [150, 250, 350], "pressures_Pa": {"precursor": 10, "inhibitor": 100, "co-reactant": 100}}, "surfaces": {"Ru(0001)": {"is": "bare Ru(0001)", "work_function_eV": {"r²SCAN+rVV10": 5.15}}, "SiOCH": {"is": "methylated amorphous SiO₂ (a model of SiOCH), with 2.8 Si–CH₃ and 1.4 OH per nm²", "note": "This is one patch of 1.5 nm² of one glass, whose sites differ from each other and from other patches'. It has strained small rings, and hollows about 5 Å deep. Its methyls are all on top, where a real low-k film also has them inside, and often pores.", "slab's_band_edges_from_the_vacuum_eV": {"r²SCAN+rVV10": {"highest_filled": -7.73, "lowest_empty": -1.43}, "HSE06-D3(BJ)": {"highest_filled": -8.57, "lowest_empty": -1.24}}}}, "precursor_on_the_clean_surfaces": {"Ru(0001)": {"cell": "1.01 nm², 64 atoms before the gas, 3×3 k-points and 510 eV", "doubts": ["Some of these results are doubtful; see the notes after them."], "whole_molecule": {"held_by": "3 bonds between its Ru and the face's Ru, 1 bond between its N and the face's Ru and 4 bonds between its C and the face's Ru", "shortest_distances_Å": {"its Ru to the face's Ru": 2.59, "its N to the face's Ru": 2.06, "its C to the face's Ru": 2.23}, "its_most_stretched_bond": "Ru–C, by 99%", "bader_charge_of_the_bound_molecule_e": -0.42, "binding_energy_eV": {"r²SCAN+rVV10": -4.36, "rev-vdW-DF2": -3.93, "optB88-vdW": -3.88, "spread": "0.48 eV (11%)"}, "vibrations": "calculated", "desorption": {"log10_prefactor_per_second_at_250_C": 18.6, "log10_rate_constant_per_second": {"r²SCAN+rVV10": [-33.1, -23.2, -16.5], "rev-vdW-DF2": [-28.1, -19.1, -13.1], "optB88-vdW": [-27.4, -18.6, -12.6], "spread": [5.7, 4.6, 3.9]}}}, "fastest_reaction_by_r²SCAN+rVV10_at_250_C": {"equation": "Ru(EtCp)(NC₄H₄) → C₁₁H₁₂NRu* + H*, by C–H scission", "doubts": ["Some of these results are doubtful; see the notes after them."], "sort": "scission of one of its C–H bonds", "lengths_at_its_top_Å": {"C–H, parting": 1.48}, "bader_charge_of_the_gas's_atoms_at_its_end_e": -0.92, "reaction_energy_eV": {"r²SCAN+rVV10": -4.1, "rev-vdW-DF2": -3.65, "optB88-vdW": -3.49, "spread": "0.61 eV (15%)"}, "vibrations": "calculated and estimated", "log10_prefactor_per_second_at_250_C": 13.3, "notes_on_the_results": {"doubts": ["By r²SCAN+rVV10 at 250 °C its H could return within a second, so its rate holds only if that H is carried off.", "On its path the molecule comes near its periodic image, so the values include that contact."]}}, "other_reactions": [{"equation": "Ru(EtCp)(NC₄H₄) → Ru(EtCp)* + NC₄H₄*", "doubts": ["Some of these results are doubtful; see the notes after them."], "r²SCAN+rVV10": {"reaction_energy_eV": -3.98}, "notes_on_the_results": {"doubts": ["At 250 °C its product mostly falls back.", "One of its bonds parts where no saddle was located, so its saddle is that of another stage.", "On its path the molecule comes near its periodic image, so the values include that contact."]}}], "notes_on_the_results": {"doubts": ["The bound molecule comes within 2.4 Å of its periodic image, so its energy includes that contact.", "The bound molecule has a bond far longer than in the gas (Ru–C, by 99%), so it's only loosely called whole. Its binding, and the barriers that count from it, are those of a molecule that has already opened or partly come apart."]}}, "SiOCH": {"cell": "1.45 nm², 109 atoms before the gas, 1×1 k-points and 540 eV", "whole_molecule": {"held_by": "1 hydrogen bond between its N and the face's H", "shortest_distances_Å": {"its N to the face's H": 1.65}, "bader_charge_of_the_bound_molecule_e": 0.07, "binding_energy_eV": {"r²SCAN+rVV10": -1.06, "rev-vdW-DF2": -1.01, "optB88-vdW": -1.28, "HSE06-D3(BJ)": -1.19, "ωB97M-V": -1.08, "spread": "0.27 eV (25%)"}, "vibrations": "calculated", "desorption": {"log10_prefactor_per_second_at_250_C": 18.4, "log10_rate_constant_per_second": {"r²SCAN+rVV10": [7.0, 9.2, 10.6], "rev-vdW-DF2": [7.5, 9.6, 11.0], "optB88-vdW": [4.3, 7.0, 8.9], "HSE06-D3(BJ)": [5.3, 7.8, 9.5], "ωB97M-V": [6.7, 8.9, 10.4], "spread": [3.2, 2.6, 2.1]}}}, "fastest_reaction_by_r²SCAN+rVV10_at_250_C": {"equation": "O–H* + Ru(EtCp)(NC₄H₄) → O–Ru(EtCp)* + pyrrole", "doubts": ["Some of these results are doubtful; see the notes after them."], "sort": "exchange of its NC₄H₄ with the face's O–H", "lengths_at_its_top_Å": {"O–H, parting": 1.63, "H–N, forming": 1.06, "Ru–O, forming": 2.59}, "reaction_energy_with_the_by_product_in_the_gas_eV": {"r²SCAN+rVV10": 1.07, "rev-vdW-DF2": 0.98, "optB88-vdW": 0.75, "HSE06-D3(BJ)": 1.01, "ωB97M-V": 1.13, "spread": "0.38 eV (36%)"}, "the_same_with_the_product_settled_to_a_lower_form_which_the_rates_do_not_use_eV": {"r²SCAN+rVV10": 0.97, "rev-vdW-DF2": 0.88, "optB88-vdW": 0.6, "HSE06-D3(BJ)": 0.91, "ωB97M-V": 1.03, "spread": "0.43 eV (44%)"}, "desorption_barrier_of_the_by_product_eV": {"r²SCAN+rVV10": 1.31, "rev-vdW-DF2": 1.18, "optB88-vdW": 1.32, "HSE06-D3(BJ)": 1.19, "ωB97M-V": 1.22, "spread": "0.14 eV (11%)"}, "vibrations": "calculated", "log10_prefactor_per_second_at_250_C": 12.3, "notes_on_the_results": {"doubts": ["Its rate has the by-product leave before the product takes its settled form. If the two go together, the reaction may last more readily than its rate says, by up to 1.0 decades in r²SCAN+rVV10 at 250 °C."]}}, "other_reactions": [{"equation": "O–H* + Ru(EtCp)(NC₄H₄) → O–Ru(NC₄H₄)* + EtCpH", "r²SCAN+rVV10": {"reaction_energy_with_the_by_product_in_the_gas_eV": 2.3}, "notes_on_the_results": {"doubts": ["A path with a saddle 0.12 eV lower was passed over, for its poorer product or its other stages."]}}]}}, "inhibitor_on_the_clean_surfaces": {"Ru(0001)": {"cell": "1.01 nm², 64 atoms before the gas, 3×3 k-points and 540 eV", "whole_molecule": {"held_by": "4 bonds between its C and the face's Ru, 2 bonds between its O and the face's Ru and 1 bond between its H and the face's Ru", "shortest_distances_Å": {"its C to the face's Ru": 2.18, "its O to the face's Ru": 2.11, "its H to the face's Ru": 1.83}, "its_most_stretched_bond": "C–H, by 9%", "bader_charge_of_the_bound_molecule_e": -0.6, "binding_energy_eV": {"r²SCAN+rVV10": -2.17, "rev-vdW-DF2": -1.67, "optB88-vdW": -1.52, "spread": "0.65 eV (30%)"}, "vibrations": "calculated", "desorption": {"log10_prefactor_per_second_at_250_C": 20.0, "log10_rate_constant_per_second": {"r²SCAN+rVV10": [-6.1, -1.1, 2.3], "rev-vdW-DF2": [-0.2, 3.7, 6.3], "optB88-vdW": [1.5, 5.1, 7.5], "spread": [7.6, 6.2, 5.2]}}}, "fastest_reaction_by_r²SCAN+rVV10_at_250_C": {"equation": "Hacac → C₅H₇O₂* + H*, by C–H scission", "doubts": ["Some of these results are doubtful; see the notes after them."], "sort": "scission of one of its C–H bonds", "lengths_at_its_top_Å": {"C–H, parting": 1.39}, "bader_charge_of_the_gas's_atoms_at_its_end_e": -1.01, "barrier_eV": {"r²SCAN+rVV10": 0.03, "rev-vdW-DF2": 0.03, "optB88-vdW": 0.06, "spread": "0.03 eV"}, "reaction_energy_eV": {"r²SCAN+rVV10": -3.0, "rev-vdW-DF2": -2.44, "optB88-vdW": -2.28, "spread": "0.72 eV (24%)"}, "vibrations": "calculated", "notes_on_the_results": {"doubts": ["Its reaction energy is that of a lower form of the product, to which no way was calculated."]}}, "log10_rate_of_the_fastest_reaction_per_site_per_second": {"r²SCAN+rVV10": [5.4, 5.4, 5.3], "rev-vdW-DF2": [5.4, 5.4, 5.3], "optB88-vdW": [5.4, 5.4, 5.3], "spread": [0.0, 0.0, 0.0]}, "other_reactions": [{"equation": "Hacac → acac* + H*, by O–H scission", "doubts": ["Some of these results are doubtful; see the notes after them."], "r²SCAN+rVV10": {"reaction_energy_eV": -2.68}, "notes_on_the_results": {"doubts": ["Its reaction energy is that of a lower form of the product, to which no way was calculated."]}}]}, "SiOCH": {"cell": "1.45 nm², 109 atoms before the gas, 1×1 k-points and 540 eV", "whole_molecule": {"held_by": "1 hydrogen bond between its O and the face's H", "shortest_distances_Å": {"its O to the face's H": 1.67}, "bader_charge_of_the_bound_molecule_e": 0.04, "binding_energy_eV": {"r²SCAN+rVV10": -0.84, "rev-vdW-DF2": -0.79, "optB88-vdW": -1.01, "HSE06-D3(BJ)": -0.89, "ωB97M-V": -0.87, "spread": "0.22 eV (26%)"}, "vibrations": "calculated", "desorption": {"log10_prefactor_per_second_at_250_C": 17.5, "log10_rate_constant_per_second": {"r²SCAN+rVV10": [8.8, 10.5, 11.6], "rev-vdW-DF2": [9.4, 11.0, 12.0], "optB88-vdW": [6.8, 8.9, 10.3], "HSE06-D3(BJ)": [8.2, 10.0, 11.2], "ωB97M-V": [8.5, 10.2, 11.4], "spread": [2.6, 2.1, 1.7]}}}, "fastest_reaction_by_r²SCAN+rVV10_at_250_C": {"equation": "OH* + Hacac → acac* + H₂O", "doubts": ["Its top is the highest structure on the lowest way through all that DFT's search calculated, and may be no true saddle.", "Some of these results are doubtful; see the notes after them."], "sort": "condensation of its O–H with the face's O–H group", "lengths_at_its_top_Å": {"O–H, parting": 2.33, "Si–O, parting": 2.37, "H–O, forming": 0.98, "Si–O, forming": 1.65}, "barrier_eV": {"r²SCAN+rVV10": 1.14, "rev-vdW-DF2": 1.24, "optB88-vdW": 1.19, "HSE06-D3(BJ)": 1.22, "ωB97M-V": 1.07, "spread": "0.17 eV (15%)"}, "reaction_energy_with_the_by_product_in_the_gas_eV": {"r²SCAN+rVV10": 0.31, "rev-vdW-DF2": 0.36, "optB88-vdW": 0.1, "HSE06-D3(BJ)": 0.22, "ωB97M-V": 0.09, "spread": "0.27 eV (87%)"}, "the_same_with_the_product_settled_to_a_lower_form_which_the_rates_do_not_use_eV": {"r²SCAN+rVV10": 0.0, "rev-vdW-DF2": 0.05, "optB88-vdW": -0.13, "HSE06-D3(BJ)": -0.03, "ωB97M-V": -0.12, "spread": "0.18 eV"}, "desorption_barrier_of_the_by_product_eV": {"r²SCAN+rVV10": 0.28, "rev-vdW-DF2": 0.21, "optB88-vdW": 0.26, "HSE06-D3(BJ)": 0.23, "ωB97M-V": 0.26, "spread": "0.07 eV (25%)"}, "vibrations": "calculated", "log10_prefactor_per_second_at_250_C": 11.7, "notes_on_the_results": {"doubts": ["An approximate top stands in for its transition state, so its rate is rough."]}}, "log10_rate_of_the_fastest_reaction_per_site_per_second": {"r²SCAN+rVV10": [-5.6, -4.7, -4.0], "rev-vdW-DF2": [-7.5, -6.2, -5.3], "optB88-vdW": [-4.3, -3.6, -3.1], "HSE06-D3(BJ)": [-6.1, -5.0, -4.3], "ωB97M-V": [-4.4, -3.7, -3.2], "spread": [3.2, 2.6, 2.2]}, "other_reactions": [{"equation": "Hacac → acac* + H*, by O–H scission, opening one of the face's Si–O bonds", "r²SCAN+rVV10": {"reaction_energy_eV": -1.02}, "notes_on_the_results": {"doubts": ["A path with a saddle 0.10 eV lower was passed over, for its poorer product or its other stages."]}}]}}, "inhibitor_layers": {"Ru(0001)": {"form": "a layer of C₅H₇O₂ from Hacac, held by C–Ru and O–Ru bonds (Hacac → C₅H₇O₂* + ½ H₂)", "molecules_in_the_cell": 4, "molecules_per_nm2": 2.5, "height_Å": 4.5, "bonds_to_the_face": {"C–Ru": {"for_each_molecule": 3.0, "mean_Å": 2.25}, "O–Ru": {"for_each_molecule": 1.8, "mean_Å": 2.17}}, "share_of_the_face_hidden_from_above": 0.89, "widest_opening_from_above_Å": 1.5, "widest_opening_with_one_missing_Å": 3.9, "energy_of_adding_the_first_eV": {"r²SCAN+rVV10": -2.35, "rev-vdW-DF2": -1.91, "optB88-vdW": -1.8, "spread": "0.55 eV (23%)"}}, "SiOCH": {"form": "a layer of C₅H₇O₂ from Hacac, held by O–Si bonds, in place of some of the face's OH (Hacac + OH* → C₅H₇O₂* + H₂O)", "doubts": ["Some of these results are doubtful; see the notes after them."], "molecules_in_the_cell": 1, "molecules_per_nm2": 0.7, "height_Å": 2.1, "bonds_to_the_face": {"O–Si": {"for_each_molecule": 2.0, "mean_Å": 1.8}}, "share_of_the_face_hidden_from_above": 0.25, "widest_opening_from_above_Å": 8.6, "face's_protons_left_in_the_cell": {"O–H": 1}, "energy_of_adding_the_first_eV": {"r²SCAN+rVV10": 0.0, "rev-vdW-DF2": 0.04, "optB88-vdW": -0.14, "HSE06-D3(BJ)": -0.03, "ωB97M-V": -0.12, "spread": "0.18 eV"}, "notes_on_the_results": {"doubts": ["By r²SCAN+rVV10 this form wouldn't be taken up in 100 s at 100 Pa and then stay for a second, between 100 and 300 °C, so the layer may not form.", "The layer that we call full hides 25% of the face, not counting the face's own groups, and has an opening 8.6 Å wide. Molecules in another form might fill that."]}}}, "precursor_on_a_full_layer": {"Ru(0001)": {"cell": "1.57 nm², with 156 atoms in the slab and its layer, 2×2 k-points and a cutoff of 540 eV", "whole_molecule": {"held_by": "no bond or hydrogen bond, going by distances", "shortest_distances_Å": {"its H to an inhibitor's O": 2.33}, "height_of_its_Ru_above_the_undisturbed_layer's_highest_heavy_atom_Å": 0.0, "bader_charge_of_the_bound_molecule_e": 0.0, "binding_energy_eV": {"r²SCAN+rVV10": -0.93, "rev-vdW-DF2": -0.83, "optB88-vdW": -1.12, "spread": "0.29 eV (31%)"}, "vibrations": "estimated", "desorption": {"log10_prefactor_per_second_at_250_C": 18.0, "log10_rate_constant_per_second": {"r²SCAN+rVV10": [8.2, 10.1, 11.3], "rev-vdW-DF2": [9.4, 11.1, 12.2], "optB88-vdW": [6.0, 8.3, 9.8], "spread": [3.4, 2.8, 2.4]}}}, "fastest_reaction_by_r²SCAN+rVV10_at_250_C": {"equation": "Ru(EtCp)(NC₄H₄) → C₁₁H₁₂NRu* + H*, by C–H scission", "doubts": ["Some of these results are doubtful; see the notes after them."], "sort": "scission of one of its C–H bonds", "lengths_at_its_top_Å": {"C–H, parting": 1.45}, "reaction_energy_eV": {"rev-vdW-DF2": 0.81, "optB88-vdW": 0.57}, "vibrations": "estimated", "log10_prefactor_per_second_at_250_C": 12.5, "notes_on_the_results": {"doubts": ["By r²SCAN+rVV10 at 250 °C its H could return within a second, so its rate holds only if that H is carried off.", "Its saddle wasn't followed down to the reactants and the products.", "The search moved inhibitors by up to 2.0 Å across the face, and the energies include that. No barrier to those moves was calculated, so the layer may block more than this shows.", "Other bonds changed too, or an inhibitor was pushed up, and the energies include that."]}}, "other_reactions": [{"equation": "Ru(EtCp)(NC₄H₄) → Ru(EtCp)* + NC₄H₄*", "doubts": ["Some of these results are doubtful; see the notes after them."], "r²SCAN+rVV10": {"reaction_energy_eV": 0.84}, "notes_on_the_results": {"doubts": ["At 250 °C its product mostly falls back.", "Its saddle wasn't followed down to the reactants and the products.", "The search moved inhibitors by up to 4.0 Å across the face, and the energies include that. No barrier to those moves was calculated, so the layer may block more than this shows."]}}]}, "SiOCH": "It wasn't calculated, since this layer isn't shown to stay at any of these temperatures, by any of the methods."}, "precursor_on_a_layer_with_one_molecule_missing": {"Ru(0001)": {"cell": "1.57 nm², with 142 atoms in the slab and its layer, 2×2 k-points and a cutoff of 540 eV", "not_searched": ["No further reaction was searched, since in the learned potential the precursor reacts freely with the face itself."], "whole_molecule": {"held_by": "bonding of its N to the face's Ru", "shortest_distances_Å": {"its N to the face's Ru": 2.23}, "height_of_its_Ru_above_the_undisturbed_layer's_highest_heavy_atom_Å": 1.6, "bader_charge_of_the_bound_molecule_e": 0.05, "binding_energy_eV": {"r²SCAN+rVV10": -1.4, "rev-vdW-DF2": -1.14, "optB88-vdW": -1.35, "spread": "0.26 eV (19%)"}, "vibrations": "estimated", "desorption": {"log10_prefactor_per_second_at_250_C": 18.3, "log10_rate_constant_per_second": {"r²SCAN+rVV10": [2.4, 5.5, 7.5], "rev-vdW-DF2": [5.5, 8.0, 9.6], "optB88-vdW": [3.0, 5.9, 7.9], "spread": [3.1, 2.5, 2.1]}}}, "fastest_reaction_by_r²SCAN+rVV10_at_250_C": {"equation": "Ru(EtCp)(NC₄H₄) → Ru(EtCp)* + NC₄H₄*", "doubts": ["Some of these results are doubtful; see the notes after them."], "sort": "scission of its Ru–NC₄H₄ bond", "lengths_at_its_top_Å": {"Ru–N, parting": 3.11, "Ru–C, parting": 2.92}, "reaction_energy_eV": {"r²SCAN+rVV10": -1.37, "rev-vdW-DF2": -1.28, "optB88-vdW": -1.7, "spread": "0.42 eV (31%)"}, "vibrations": "estimated", "log10_prefactor_per_second_at_250_C": 13.9, "notes_on_the_results": {"doubts": ["By r²SCAN+rVV10 at 250 °C its product mostly falls back, so its rate rests on the assumed further step, and would be higher if that is quicker, as when its parts move apart on the metal or one of them desorbs.", "The search moved inhibitors by up to 2.4 Å across the face, and the energies include that. No barrier to those moves was calculated, so the layer may block more than this shows."]}}, "log10_rate_of_the_fastest_reaction_per_site_per_second": {"r²SCAN+rVV10": [1.3, 0.0, -2.0], "rev-vdW-DF2": [1.9, -0.9, -2.8], "optB88-vdW": [4.2, 3.1, 0.6], "spread": [2.9, 4.0, 3.4]}}, "SiOCH": "It wasn't calculated, since this layer isn't shown to stay at any of these temperatures, by any of the methods."}, "comparison": {"about": "These are calculated steps on ideal slabs, and no forecast of whether or where a film grows, even where the methods agree. A rule that we built on such steps called 22 of 50 published cases of selective deposition rightly (44%), where always saying “no selectivity” gets 25. What follows comes from the same states as the rates above. The precursor's uptake is how often an empty site gains it for at least a second. Where the bound molecule stays that long, every collision is assumed to count, less any that a calculated saddle before that state turns back. Otherwise it's the collisions times the chance of its likeliest reaction that leaves its central atom there. It has a range where a product can fall back or carry that atom off, or where the whole molecule, if it ignored its neighbours, would fill most sites but leaves within a second, as the further step that uses that state up takes a second or no time. Where r²SCAN+rVV10 has a by-product leave within that second, its calculated exit is the further step, and gives no range. By our own criterion the inhibitor stays where a lone molecule takes the layer's form within 100 s at 100 Pa, and then can't return to the gas within a second. A form that loses an H to a metal, or an acidic one to a bare metallic nitride's N or a metal's adsorbed O (whose hop to the metal is assumed), stays instead unless it's over 0.2 eV uphill in free energy, with that H adsorbed or gone as H₂ at 0.1 Pa, and always where we lack the H's energy. The layer is then taken to be complete, unless heat removes one of its molecules, or takes one over the top of a scission on a metal (other than a β hydrogen's), within a second, which may only thin it, and the precursor then has no rate. Nor has it where a form that wouldn't last crosses such a top, or loses one of two fragments other than H, sooner than it returns to the gas. Otherwise, where no form stays the surface is taken to be clean, though a few molecules may still break there, and where only another form does, whose layer wasn't calculated, the precursor has no rate. A layer is full by our own cut-off on what a further molecule gains, and a missing molecule's site is as it was before the inhibitor came. Further bonds, cross-links and reactions of a molecule's leftover ligands are left out, and only a few sorts of loss were searched. A form that has given off a by-product is assumed not to return, though on a hydroxylated oxide it might, by taking a neighbouring OH's proton.", "the_inhibitor's_fate": {"Ru(0001)": {"note": "These leave out its decomposition, which has no calculated rate.", "r²SCAN+rVV10": ["stays unless it decomposes", "stays unless it decomposes", "stays unless it decomposes"], "rev-vdW-DF2": ["stays unless it decomposes", "stays unless it decomposes", "stays but may not fill its layer"], "optB88-vdW": ["stays unless it decomposes", "stays unless it decomposes", "stays but may not fill its layer"]}, "SiOCH": {"r²SCAN+rVV10": ["reacts too slowly to stay", "reacts too slowly to stay", "reacts too slowly to stay"], "rev-vdW-DF2": ["reacts too slowly to stay", "reacts too slowly to stay", "reacts too slowly to stay"], "optB88-vdW": ["reacts too slowly to stay", "reacts too slowly to stay", "reacts too slowly to stay"], "HSE06-D3(BJ)": ["reacts too slowly to stay", "reacts too slowly to stay", "reacts too slowly to stay"], "ωB97M-V": ["reacts too slowly to stay", "reacts too slowly to stay", "reacts too slowly to stay"]}}, "log10_of_the_precursor's_uptake_on_Ru(0001)_over_that_on_SiOCH": {"without the inhibitor": {"r²SCAN+rVV10": [13.9, 11.4, 9.7], "rev-vdW-DF2": [12.8, 10.5, 9.0], "optB88-vdW": [10.0, 8.2, 7.0], "spread": [3.9, 3.2, 2.7]}}, "at_250_C": {"the inhibitor": "By r²SCAN+rVV10, on Ru(0001) the inhibitor stays unless it decomposes, and on SiOCH it reacts too slowly to stay. On Ru(0001) no rate is given for the layer's loss by heat or H₂. On SiOCH the inhibitor would react in about 10^4.7 s, so a longer dose or a slightly lower barrier would leave some of it. On SiOCH the inhibitor's own barrier is rough, as its top is no saddle. The film's own surface is like Ru(0001), so in this model further doses of the inhibitor would fare on the film as they do there.", "without the inhibitor": "By r²SCAN+rVV10, on Ru(0001) the precursor binds by 4.4 eV and stays, and is assumed to be taken up at every collision, which is an upper limit, as any barrier on its way in is left out. On Ru(0001) its bound state already has a bond far longer than in the gas, and so is partly reacted. On SiOCH the precursor is taken up by reacting (O–H* + Ru(EtCp)(NC₄H₄) → O–Ru(EtCp)* + pyrrole), at about 10^-7 s⁻¹. On SiOCH that reaction may have an easier way than the one that is given, so the rate may be too low. Its calculated uptake is at least tenfold faster on Ru(0001) by all 3 methods."}}, "run_times": {"about": "Measured hours of all the calculations that this pair draws on, most of which other records share. A card is a GPU.", "programs": ["dft", "dft", "PET-MAD-S 1.6.0", "dft-python", "simple-dftd3 1.7"], "r²SCAN+rVV10": {"core_hours": 1835.69}, "rev-vdW-DF2": {"core_hours": 232.52}, "optB88-vdW": {"core_hours": 213.58}, "HSE06-D3(BJ)": {"core_hours": 29.66, "card_hours": 0.05}, "ωB97M-V": {"core_hours": 119.16, "card_hours": 0.12}, "searches, and other runs": {"core_hours": 687.72, "card_hours": 0.3}}}